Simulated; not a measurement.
{"formula": "K2U3O8(TeO3)2", "space_group": "P-1", "property": "large polarons", "method": {"name": "r²SCAN, by Fröhlich's model and Feynman's solution of it, from the band masses, the Born charges and the vibrations at Γ", "program": "dft", "known_error": "In our tests on six simple semiconductors and halides, the electrons' coupling lay within 20% of the value that follows from measurements in five (listed by Devreese, arXiv:cond-mat/0004497) and was half of it in CuCl (whose measured phonon we took from memory), and holes, edges of d or f bands and compounds of Pb, Bi or Po weren't tested."}, "notes": ["Spin–orbit coupling is left out. Where an edge is made of the levels of U or Te, other than s levels, it can change that carrier's mass severalfold, and the other values change with the mass.", "Masses are in electron masses, at the polar phonons' energy from each band edge, and α is the Fröhlich coupling. The model leaves out short-range forces, which can trap a carrier whatever its α.", "Here k is in the reciprocal vectors of the cell that is given.", "The remaining notes are on the crystal's structure and ground state.", "Where empty 5f levels set the gap, that in r²SCAN can be far narrower than a hybrid functional's, and we haven't tested it against measurement.", "With spin–orbit coupling a gap in r²SCAN is usually too narrow, so it needn't be nearer the real one than the gap without."], "caution": "Some of these results are doubtful; see the notes after them.", "values": {"electron_frohlich_coupling": 20.5, "electron_polaron_binding_meV": null, "electron_polaron_mass_m_e": null, "hole_frohlich_coupling": 7.12, "hole_polaron_binding_meV": null, "hole_polaron_mass_m_e": null, "mean_longitudinal_polar_phonon_meV": 42}, "structure": {"cell": {"a": 6.918, "b": 7.005, "c": 7.995, "alpha": 101.92, "beta": 104.01, "gamma": 99.18}, "sites": [["K", "2i", 0.3973, 0.704, 0.8398], ["U", "1a", 0, 0, 0], ["U", "2i", 0.1673, 0.6015, 0.2377], ["Te", "2i", 0.3168, 0.1616, 0.4863], ["O", "2i", 0.0095, 0.681, 0.9758], ["O", "2i", 0.0513, 0.3971, 0.675], ["O", "2i", 0.1908, 0.9606, 0.2715], ["O", "2i", 0.2344, 0.0354, 0.933], ["O", "2i", 0.2637, 0.3575, 0.3646], ["O", "2i", 0.397, 0.6105, 0.1611], ["O", "2i", 0.4093, 0.8082, 0.5184]], "relaxed_in": "r²SCAN", "starting_structure": "a measured one from the Crystallography Open Database"}, "ground_state": {"method": "r²SCAN", "program": "dft", "energy_above_hull_meV_per_atom": 0, "magnetic_order": "none"}, "notes_on_the_results": {"notes": ["ε∞ is 3.79 and ε₀ is 15.5, and 1/ε∞ − 1/ε₀, as a mean over directions, is 0.194. The longitudinal polar modes that screen most lie between 12 and 107 meV. One mean stands for them only roughly.", "Electrons, at the zone-boundary point k = (0.5, 0, −0.5): the conductivity mass is 21, and α uses ⟨√m⟩² = 28, over 2 bands. Summed over the polar modes, α is 20.46, and with a mean phonon of 41 meV the length √(ħ/2mω) is 1.8 Å. The polaron is bound by 1960 meV, and its mass is 200000. With the band's anisotropy, the coupling is taken to add to the polaron's mass as α = 26.87 would in a round band. The bands' mixing, which is left out, would make the polaron heavier. By direction and band, the masses run from about 8.9 to 110 or more, so one mass stands for them only roughly. The polaron's binding and mass count as no value, since so strongly coupled a carrier may well trap itself and hop, which a large polaron's model doesn't describe.", "Holes, at Γ: the conductivity mass is 3.4, and α uses ⟨√m⟩² = 3.5. Summed over the polar modes, α is 7.12, and with a mean phonon of 42 meV the length √(ħ/2mω) is 5.1 Å. The polaron is bound by 351 meV, and its mass is 58. The polaron's binding and mass count as no value, since so strongly coupled a carrier may well trap itself and hop, which a large polaron's model doesn't describe."]}, "run_times": {"this_property": ["r²SCAN DFPT Γ-point phonons, permittivity and Born charges with their ground state (21 atoms, 48 k-points, 4×4×4 k-mesh for the field's response in a reduced basis): 64 min on 16 vCPUs (Intel Xeon).", "r²SCAN single point with band energies, 4 runs (21 atoms, 36 k-points): from 6 s (bands at 15 k-points) to 21 s (bands at 189 k-points) on 16 vCPUs, summing to 52 s.", "Together these used 17 vCPU-hours."]}}